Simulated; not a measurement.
{"step": "SiBr2N(CH3)2* → SiBrN(CH3)2* + Br*", "face": "HfSi(210)", "about": "Part of a network of reactions for the thermal atomic layer deposition of HfSi on itself. The slab was cut from the crystal at rev-vdW-DF2's lattice (a = 6.878, b = 3.778, c = 5.234 Å), and is 6.0 Å thick, with its lowest 42% of atoms held and Si outermost. In rev-vdW-DF2 it had the lowest surface energy of 39 endings of 9 low-index faces that aren't polar, each in its smallest cell, at chemical potentials midway between those of the film's equilibria with its two neighbouring solids. In rev-vdW-DF2's tests of this slab with Cl, CO and an adatom, a finer k-mesh than the energies' moved an energy of adsorption by up to 0.004 eV (0.2%), a wider cell (where the site was the same) by 0.009 eV (0.5%), and more held layers by 0.07 eV (4.1%), where the percentages are of those energies' mean size.", "method": "Plane-wave PAW DFT in our DFT code. rev-vdW-DF2 made the structures and vibrations, from starts that learned potentials proposed, and r²SCAN+rVV10, optB88-vdW and RPBE are single points on those structures. optB88-vdW is close kin to rev-vdW-DF2, so their agreement shows little, and RPBE has no dispersion, so it binds large fragments too weakly. A star marks what is adsorbed. Each fragment is alone in its cell on a clean face, where a film that grows is crowded and rough. Energies are electronic, with no zero-point energy unless they say so. The slab is Hf24Si24, with its lowest 20 atoms held, in a cell of 1.07 nm² by 22.5 Å, with a dipole correction. Its k-mesh is 2×2 shifted for structures and 3×3 for energies, which are extrapolated from a Gaussian smearing of 0.2 eV. Each energy had a search for lower electronic states. rev-vdW-DF2's also tested for a magnet, and the other methods have spin only where it found one. Wavenumbers are with the slab held still, so by the reduced mass the stretch of a bond to one of its atoms is too low, by up to about half where that atom is much the lighter. Reactants and products are each at their lowest found, and apart, from runs that aren't among those timed here. Atoms count as bonded within 1.22 times the sum of their covalent radii plus 0.1 Å, and hollows of different stacking aren't told apart.", "search": "The learned potential PET-MAD began 18 scans and 40 guesses with the bonds half made, and refined the lowest, which it also tried at 24 other places. Another learned potential climbed from 32 copies of the lowest tops. DFT tried 2 of the lowest paths, and a lower one may exist. Moves between sites and conformers are taken to be faster than the step. One calculator jumped between all these structures, which is the likely cause of any warning on its trajectory's energy.", "known_errors": ["Against 15 barriers of small molecules on Ru, Rh, Ir and NiAl, derived from measurements (three are those of functionals that match molecular beams, one of them RPBE), the mean absolute error was 0.41 eV (46% of the mean size) in rev-vdW-DF2, 0.50 (55%) in r²SCAN+rVV10, 0.35 (39%) in optB88-vdW and 0.16 (18%) in RPBE. On average rev-vdW-DF2 put the 7 from the gas 0.56 eV (77%) too low, the 5 splittings on the surface 0.29 eV (31%) too low and the 3 recombinations 0.28 eV (22%) too high. In rev-vdW-DF2, 29 differences between them of over 0.2 eV (0.87 on average) were 58% off, and 86% had the right sign. So rev-vdW-DF2 missed our pass mark (0.2 eV and 25%, with differences under 50% off and 85% right in sign). RPBE met it. Trends between faces are barely tested. No measured case had a halogen, a precursor or a large ligand, or was on Mo or a silicide.", "A random 162 steps were searched again on PET-MAD alone, about three times as hard and from another seed. In rev-vdW-DF2 its top was over 0.1 eV lower (about 14% of a typical barrier) in 24, and that much higher in 11. Only 10 of the lower ones were converged saddles that lead to the products, and those were at most 0.5 eV lower.", "As a test of the program alone, VASP made r²SCAN+rVV10 single points on the same structures for 1099 steps of smaller fragments without spin. Its barriers differed from our DFT code's by a mean 0.004 eV (0.6% of their mean size), and by at most 0.03."], "outcome": "In DFT a rough band between a minimum of the reactants and one of the products showed no saddle above both, so the top is the highest minimum on it.", "top_above_the_reactants_eV": {"rev-vdW-DF2": 0.01, "r²SCAN+rVV10": 0.0, "optB88-vdW": 0.01, "RPBE": -0.01, "range": "0.02 eV, of values near zero (0.01 eV without RPBE)"}, "reaction_energy_eV": {"rev-vdW-DF2": -0.81, "r²SCAN+rVV10": -0.89, "optB88-vdW": -0.77, "RPBE": -1.04, "range": "0.27 eV, 31% of their mean size (0.12 eV without RPBE)", "signs": "agree"}, "rates": {"about": "By transition-state theory, at kT/h over the highest in free energy of the top and the two sides, with no tunnelling, diffusion or count of equivalent paths. Where two fragments meet, a constant is per site, and is to be multiplied by both coverages. The adsorbate's atoms vibrate harmonically on a rigid slab, with imaginary modes and those under 50 cm⁻¹ raised to that, which understates the entropy of what is loosely bound.", "°C": [200, 300, 400], "forward": {"rev-vdW-DF2_zero_point_change_to_the_top_eV": 0.0, "rev-vdW-DF2_prefactor_over_the_top_at_300_°C_per_s": "1.1e+13", "log10_rate_constant_per_s": {"rev-vdW-DF2": [12.8, 12.9, 13.0], "r²SCAN+rVV10": [13.0, 13.0, 13.1], "optB88-vdW": [12.9, 13.0, 13.0], "RPBE": [13.0, 13.1, 13.1], "range": [0.2, 0.2, 0.1], "range_without_RPBE": [0.2, 0.1, 0.1]}}, "backward": {"rev-vdW-DF2_zero_point_change_to_the_top_eV": 0.01, "rev-vdW-DF2_prefactor_over_the_top_at_300_°C_per_s": "3.7e+12", "log10_rate_constant_per_s": {"rev-vdW-DF2": [3.7, 5.3, 6.4], "r²SCAN+rVV10": [3.0, 4.7, 6.0], "optB88-vdW": [4.2, 5.7, 6.8], "RPBE": [1.4, 3.4, 4.8], "range": [2.8, 2.3, 2.0], "range_without_RPBE": [1.2, 1.0, 0.8]}}}, "in_rev-vdW-DF2": {"apart": {"SiBr2N(CH3)2*": "N to 1 Hf; Si to 1 Hf and 1 Si; Br to 1 Hf (×2)", "Br*": "Br to 1 Hf", "SiBrN(CH3)2*": "N to 1 Hf; Si to 2 Hf and 1 Si; Br to 1 Hf"}, "along_the_path": {"before": {"eV_against_the_top_on_the_structures_mesh": 0.0, "parting_Si10–Br12_Å": 2.65, "bonded": "N to 1 Hf; Si to 1 Hf and 1 Si; Br to 1 Hf (×2)"}, "top": {"eV_against_the_top_on_the_structures_mesh": 0.0, "parting_Si10–Br12_Å": 3.23, "bonded": "N to 1 Hf; Si to 1 Hf and 1 Si; Br to 1 Hf (×2)"}, "after": {"eV_against_the_top_on_the_structures_mesh": 0.0, "parting_Si10–Br12_Å": 3.23, "bonded": "N to 1 Hf; Si to 1 Hf and 1 Si; Br to 1 Hf (×2)"}}, "at_the_top": {"bonds_to_the_slab_Å": {"N5–Hf(s)": [2.46], "Si10–Si(s)": [2.4], "Si10–Hf(s)": [3.26], "Br11–Hf(s)": [2.67], "Br12–Hf(s)": [2.58]}, "own_bonds_Å": {"C1–N5": 1.49, "N5–C6": 1.49, "N5–Si10": 1.89, "Si10–Br11": 2.58}, "bader_charge_e": -0.97, "bader_charges_e": {"C1": 0.28, "N5": -1.38, "C6": 0.28, "Si10": 0.95, "Br11": -0.57, "Br12": -0.59}, "work_function_eV": {"clean": 4.4, "with_it": 4.41}, "d_band_centre_of_the_bonded_atoms_when_clean_eV": 1.4, "largest_move_of_a_slab_atom_Å": 0.24, "wavenumbers_cm-1": "37 49 55 75 113 127 145 165 178 180 218 237 295 309 325 387 445 552 874 985 1063 1075 1121 1184 1378 1404 1411 1424 1436 1441 2855 2895 2921 2962 3047 3061", "structure_Å": "C1 0.00 0.00 2.44; H2 -0.34 -0.95 2.03; H3 0.10 -0.09 3.54; H4 -0.77 0.77 2.23; N5 1.29 0.44 1.83; C6 1.65 1.68 2.57; H7 2.52 2.17 2.12; H8 1.87 1.45 3.63; H9 0.79 2.37 2.54; Si10 2.59 -0.90 2.10; Br11 4.73 0.52 2.38; Br12 0.70 -3.51 2.31; Hf(s) 1.31 0.33 -0.63; Si(s) 2.99 -1.77 -0.09; Hf(s) 4.64 0.55 -0.29; Hf(s) 0.63 -3.04 -0.23"}}, "notes": ["Another path has a saddle in rev-vdW-DF2, at +0.22 eV from this top."], "doubts": ["Some of these results are doubtful; see the notes after them."], "notes_on_the_results": {"doubts": ["SiBr2N(CH3)2* is 0.45 eV higher in rev-vdW-DF2 in the lowest pose found with no bond past the usual limit."]}, "run_times": ["a search for a fragment's poses with the learned potential PET-MAD (60 atoms): 522 s on 16 vCPUs (AMD EPYC).", "a search for a step's saddles with the learned potential PET-MAD (60 atoms): 316 s on 16 vCPUs (Intel Xeon).", "rev-vdW-DF2 search for a saddle and its ends in our DFT code, with the learned potential PET-MAD choosing the steps (60 atoms): 954 s on 16 vCPUs (Intel Xeon).", "rev-vdW-DF2 relaxation of a slab in our DFT code (48 atoms): 69 s on 16 vCPUs (Intel Xeon).", "rev-vdW-DF2 single point on a slab in our DFT code, with a search for lower electronic states, 3 runs (48 to 60 atoms): 25 to 248 s each on 16 vCPUs (AMD EPYC, Intel Xeon).", "r²SCAN+rVV10 single point on a slab in our DFT code, with a search for lower electronic states, 2 runs (48 to 60 atoms): 90 to 133 s each on 16 vCPUs (AMD EPYC).", "optB88-vdW single point on a slab in our DFT code, with a search for lower electronic states, 2 runs (48 to 60 atoms): 50 to 60 s each on 16 vCPUs (AMD EPYC).", "RPBE single point on a slab in our DFT code, with a search for lower electronic states, 2 runs (48 to 60 atoms): 24 to 44 s each on 16 vCPUs (AMD EPYC, Intel Xeon).", "searches for saddles and their ends with a learned potential, and not DFT (60 atoms): 23 s on one shared H100.", "rev-vdW-DF2 force constants of an adsorbate by finite differences in our DFT code, 2 runs (60 atoms): 319 to 450 s each on 16 vCPUs (AMD EPYC)."]}